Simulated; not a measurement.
{"formula": "Tl4Ag6S5", "space_group": "P31m", "property": "relaxed structure and formation energy", "method": {"name": "r²SCAN+rVV10", "program": "our DFT code"}, "notes": ["The values with spin–orbit coupling rest on a further run, with no atom moved. All the others leave it out. In our tests on six compounds, our DFT code and VASP differed by 0.01 eV per atom on average in the coupling's effect on the formation energy.", "The hull is built from a list of measured and predicted phases of these elements, in the same method. Most of those were relaxed by a learned potential and then loosely by DFT, which in a few left the potential's cell as it was.", "In our tests the cohesive energies of 22 transition metals missed by 0.4 eV per atom on average, and a compound carries its elements' errors in proportion.", "Without spin–orbit coupling, which lowers free atoms of Tl, Pb, Bi and Po, the cohesive energy is too high.", "A label such as Tl1 counts that element's sites, in the structure's order.", "The formation energy is relative to hcp Tl, fcc Ag and orthorhombic S₈.", "Our list of phases has no other structure of this formula, so none was compared.", "r²SCAN+rVV10 puts Cu's and Ag's filled d levels too high, so such a compound's gap is typically 0.6 to 1.1 eV too narrow, and can close."], "caution": "Some of these results are doubtful; see the notes after them.", "values": {"formation_energy_eV_per_atom": -0.183, "energy_above_hull_meV_per_atom": 70, "cohesive_energy_eV_per_atom": 3.1, "band_gap_eV": 0.5, "gap_is_direct": false, "least_direct_gap_eV": 0.92, "density_g_per_cm3": 7.35, "volume_Å3_per_atom": 24.47, "magnetic_order": "none", "formation_energy_with_spin_orbit_eV_per_atom": -0.145, "band_gap_with_spin_orbit_eV": 0.43, "least_direct_gap_with_spin_orbit_eV": 0.84, "dimensions_of_bonding": 3, "is_polar": true, "nearest_neighbours_Å": {"Ag–S": 2.38, "Tl–S": 3.04}, "neighbours": {"Tl1": "6 S (3 at 3.04 and 3 at 3.59 Å)", "Tl2": "5 S (2 at 3.21, 2 at 3.32 and 1 at 3.64 Å) and 8 Ag at 3.22 to 3.72 Å", "Ag": "2 S at 2.38 and 2.39 Å (177° apart), 1 Ag at 2.86 Å and 4 Tl at 3.22 to 3.72 Å [2 more Ag at 3.27 Å]", "S1": "3 Ag at 2.38 Å and 3 Tl at 3.21 Å", "S2": "2 Ag at 2.39 Å (74° apart) and 5 Tl at 3.04 to 3.64 Å"}, "lowest_mixture_of_other_formulas": [{"formula": "Tl2Ag4S3", "space_group": "Pmmn", "share_of_atoms": 0.9, "formation_energy_eV_per_atom": -0.235, "structure_is_by_analogy": true}, {"formula": "Tl2S", "space_group": "P3", "share_of_atoms": 0.1, "formation_energy_eV_per_atom": -0.418, "structure_is_from": "the Materials Project"}], "energy_above_that_mixture_meV_per_atom": 70}, "structure": {"cell": {"a": 9.786, "c": 4.425}, "sites": [["Tl", "1a", 0, 0, 0], ["Tl", "3c", 0.3811, 0, 0.5214], ["Ag", "6d", 0.1689, 0.7144, 1.0667], ["S", "2b", "1/3", "2/3", 0.7403], ["S", "3c", 0.7498, 0, 0.4071]], "relaxed_in": "r²SCAN+rVV10", "before_relaxation": {"source": "a calculated one, made by putting other elements into a structure from the Materials Project or the Crystallography Open Database and relaxing it with the learned potential PET-OMat", "space_group": "P31m", "cell": {"a": 9.698, "c": 5.697}, "sites": [["Tl", "1a", 0, 0, 0], ["Tl", "3c", 0.425, 0, 0.4548], ["Ag", "6d", 0.1752, 0.7085, 0.9977], ["S", "2b", "1/3", "2/3", 0.7152], ["S", "3c", 0.7275, 0, 0.2698]]}}, "notes_on_the_results": {"notes": ["DFT reaches this structure both by itself and after a learned potential has taken the relaxation's first steps. No distortion of lower symmetry was looked for, except any that an order of spins or orbitals brings, so the crystal may be unstable against one.", "With a gap as narrow as this crystal's, r²SCAN+rVV10 can put the wrong valley lowest, as it does in Ge.", "The crystal's relaxation moved far from the starting structure.", "Through its 6 S, Tl1 shares faces with 2 Tl, edges with 6 Tl, and corners with 6 Tl (Tl–S–Tl 125 to 152°). Through its 5 S, Tl2 shares edges with 6 Tl, and corners with 4 Tl (Tl–S–Tl 125 to 153°). That count leaves out Ag.", "No moments survive from a start with parallel spins.", "The band gap is indirect, from a point near k = (0.66, −0.33, 0.15) to L. The least direct gap lies at L. Here k is in the reciprocal axes of the conventional cell."], "on_the_method": {"known_error": "On compounds with a large volume per atom in our tests, it missed measured formation enthalpies by 0.06 eV per atom and volumes by 1.7% on average. Its competing phases and elements may have used any of our builds. Put on one zero, their energies agreed within 0.13 meV per atom in nine of ten, but about one magnetic run in fifty ended in another state."}}, "run_times": {"relaxation_and_ground_state": ["The learned potential PET-MAD, first guess at the structure, which DFT may not use (15 atoms): 10 s on 4 vCPUs (AMD EPYC).", "Our DFT code, r²SCAN+rVV10 single point, 3 runs (15 atoms): from 36 s (54 k-points) to 51 s (45 k-points, spin-polarised) on 4 vCPUs (Intel Xeon), summing to 2.1 min.", "Our DFT code, r²SCAN+rVV10 single point, 2 runs (15 atoms, 160 k-points): 8 to 12 s each on 16 vCPUs (Intel Xeon).", "Our DFT code, r²SCAN+rVV10 relaxation, 4 runs (15 atoms): from 13 s (45 k-points, 5 steps) to 31 s (45 k-points, 9 steps) on 16 vCPUs (Intel Xeon), summing to 87 s.", "Our DFT code, r²SCAN+rVV10 relaxation (15 atoms, 16 k-points, 8 steps): 40 s on 4 vCPUs (Intel Xeon).", "Our DFT code, r²SCAN+rVV10 single point with band energies, 3 runs (15 atoms, 81 k-points): from 15 s (bands at 19 k-points) to 21 s (bands at 61 k-points) on 16 vCPUs (Intel Xeon), summing to 53 s.", "Our DFT code, r²SCAN+rVV10+SOC single point with band energies (15 atoms, 54 k-points, bands at 11 k-points): 36 s on 16 vCPUs (Intel Xeon).", "Together these used 64 vCPU-minutes."]}}